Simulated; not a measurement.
{"material": "amorphous As₂₈Ge₂₆Se₂₈Te₁₈", "nominal_atomic_percent": {"As": 28.0, "Ge": 26.0, "Se": 28.0, "Te": 18.0}, "how_its_cells_were_made": "A learned potential (a NEP) cooled 6 melts of about 100 atoms (starting temperature 1200 K) at 0.7 K/ps, under 0.3 GPa, and another, PET-MAD, annealed them. VASP, in r²SCAN+rVV10 without spin, then relaxed each glass's atoms and volume at 0 K. The melts were cooled under a load, which was chosen to bring six trial glasses near their measured densities. So fast a quench leaves more disorder than a real glass has, and the composition may really crystallise or unmix.", "cell": "Number 3 of 6. One cell's values scatter about the glass's.", "atoms_in_the_cell": {"As": 28, "Ge": 26, "Se": 28, "Te": 18}, "structure": {"method": "A learned potential's quench, last relaxed in r²SCAN+rVV10 by our DFT code.", "cubic_cell_side_angstrom": 14.444, "positions_angstrom": {"As": [[8.48, 6.28, 7.64], [13.72, 6.61, 14.12], [2.6, 4.62, 9.18], [5.22, 5.17, 6.98], [13.64, 5.29, 12.03], [4.83, 14.22, 0.56], [12.79, 3.99, 5.92], [12.27, 11.63, 4.47], [12.24, 1.0, 4.32], [3.14, 7.17, 1.21], [9.4, 11.34, 13.21], [13.55, 11.75, 8.23], [10.47, 13.77, 1.91], [10.76, 4.52, 9.34], [6.87, 6.59, 5.74], [11.56, 3.36, 3.8], [13.91, 10.34, 10.24], [10.5, 4.85, 0.8], [14.07, 0.8, 7.76], [2.03, 12.35, 3.28], [6.46, 5.77, 9.05], [5.88, 12.35, 1.73], [8.93, 4.59, 11.12], [0.53, 7.34, 12.02], [3.2, 6.48, 7.6], [12.03, 1.73, 6.67], [9.02, 3.88, 7.65], [7.19, 3.51, 9.73]], "Ge": [[11.28, 6.75, 13.77], [13.45, 0.07, 14.2], [0.63, 3.49, 12.81], [4.59, 1.4, 9.75], [2.52, 13.93, 1.44], [9.89, 13.59, 13.89], [10.59, 11.37, 2.7], [13.91, 2.58, 9.44], [4.47, 11.97, 3.78], [11.13, 11.11, 8.0], [5.25, 11.33, 7.55], [9.02, 2.93, 12.98], [7.84, 10.22, 10.04], [9.53, 3.14, 5.3], [12.4, 9.26, 5.28], [11.77, 10.04, 0.99], [2.32, 9.44, 9.01], [0.23, 1.44, 4.18], [5.41, 5.93, 0.46], [4.68, 9.04, 1.77], [5.4, 12.74, 9.56], [2.52, 6.62, 13.28], [8.9, 7.88, 2.81], [0.08, 8.09, 3.24], [14.13, 2.38, 0.33], [6.46, 2.37, 5.92]], "Se": [[11.74, 0.01, 12.58], [0.12, 8.65, 8.61], [12.9, 13.8, 9.3], [5.5, 12.9, 5.74], [4.35, 10.98, 0.46], [3.44, 13.82, 10.32], [0.93, 1.79, 11.16], [4.63, 9.56, 4.06], [3.86, 7.74, 9.57], [0.37, 9.07, 5.38], [11.17, 2.85, 14.07], [6.12, 11.28, 11.3], [6.76, 8.0, 1.13], [8.4, 1.08, 5.04], [8.1, 4.47, 0.11], [1.79, 10.82, 10.86], [11.16, 8.81, 7.23], [0.63, 3.5, 5.33], [1.86, 6.48, 3.07], [12.86, 13.43, 1.75], [4.75, 7.28, 12.88], [11.63, 2.46, 10.19], [11.78, 10.96, 13.29], [2.66, 4.28, 13.72], [3.07, 10.51, 7.03], [8.64, 10.26, 3.42], [9.98, 8.41, 0.54], [7.18, 9.89, 7.75]], "Te": [[3.13, 2.43, 7.81], [1.49, 13.87, 5.33], [4.5, 1.55, 4.22], [13.46, 4.37, 1.81], [6.83, 0.37, 8.83], [7.89, 0.61, 13.02], [5.77, 1.85, 1.79], [0.04, 4.98, 8.7], [10.47, 12.66, 6.02], [12.09, 7.18, 3.66], [9.98, 11.67, 10.4], [1.28, 13.39, 13.63], [8.13, 7.84, 11.19], [1.73, 1.94, 2.01], [7.45, 4.52, 4.21], [5.22, 3.2, 11.55], [10.87, 7.65, 11.31], [14.38, 9.73, 1.23]]}}, "density": {"method": "The volume that VASP's r²SCAN+rVV10 gave after the learned potential's quench.", "known_error": "It was about 4% under the measured density in 32 chalcogenide glasses and films.", "g_per_cm3": 4.68}, "thermal_conductivity": {"method": "Calculated by the harmonic theory of Allen and Feldman, in r²SCAN+rVV10 without spin, by our plane-wave PAW DFT code. That relaxed the cell's atoms again at its volume, to 0.003 eV/Å, and found its force constants by perturbation theory, at 300 eV and Γ. They were interpolated to 4×4×4 wavevectors, with the long-ranged forces of the Born charges. A mode's diffusivity sums its couplings to the others by the heat flux, and we gave that sum's delta function a Gaussian's standard deviation of 0.39 meV, which is four spacings of the lower half of the modes. The modes have Bose–Einstein statistics, and the structure is frozen at every temperature. Anharmonicity, the long free paths of sound waves, any electrons' heat and a film's interfaces are left out.", "known_error": "It usually reads low, and it failed its check on changes. For about 35 chalcogenide glasses and films at room temperature, it gave a median of about 0.75 of the measured value, and 0.6 to 1.15 for eight in ten. Most bulk selenides read about 0.7, as did Ge₂Sb₂Te₅, the best-measured film, while one laboratory's films and two Te-rich glasses mostly read high. It followed the changes among bulk Ge–Ga–Se glasses, but among like tellurides it did worse than assuming none. Other temperatures are unchecked, and many such glasses soften or crystallise below 600 K.", "at_300_k_w_per_m_k": 0.141, "along_x_y_and_z_at_300_k_w_per_m_k": [0.146, 0.149, 0.129], "by_temperature_w_per_m_k": {"100 K": 0.128, "150 K": 0.136, "200 K": 0.139, "250 K": 0.14, "300 K": 0.141, "400 K": 0.142, "500 K": 0.143, "600 K": 0.143}}, "dielectric_response": {"method": "Perturbation theory in r²SCAN+rVV10 by our DFT code, on one shifted k-point, with the ions' part from the harmonic modes at Γ. One soft mode can dominate that part in a cell.", "known_error": "These weren't checked against measurements, and defect levels in a quenched cell's gap can inflate them. In 99 chalcogenide cells the electronic constant was a median 6% above that of a method in VASP, and the static one 9%. In this cell, the program warned that the k-points may be too few for this response.", "electronic_dielectric_constant": 10.4, "static_dielectric_constant": 15.5, "mean_born_charges_e": {"As": 0.16, "Ge": 2.13, "Se": -1.55, "Te": -0.93}}, "run_times": ["r²SCAN+rVV10 relaxation, perturbation theory with a field and Allen–Feldman sums in our DFT code (100 atoms): 1,047 s on 16 vCPUs (AMD EPYC)."]}